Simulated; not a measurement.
{"formula": "ZnTiF6", "space_group": "Fm-3m", "property": "electronic permittivity and Born charges", "method": {"name": "HSE06 perturbation theory, with the ions held, on the structure from r²SCAN", "program": "dft", "known_error": "In our tests of HSE06 on 19 crystals without moments, the electronic permittivity was typically 2% from the measured one, and at worst 35% too low."}, "notes": ["The indices and the reflectance, at normal incidence, hold well below the gap and above the vibrations, and the polarisability is by Clausius and Mossotti's relation.", "Tensors have x along a and y in the plane of a and b, and a Born tensor is that of the atom at its site's listed position, with a row for each direction of the field.", "The remaining notes are on the crystal's structure and ground state.", "The gap of a halide in r²SCAN is typically 25 to 35% too narrow, by our tests."], "caution": "Some of these results are doubtful; see the notes after them.", "structure": {"cell": {"a": 7.756}, "sites": [["Zn", "4a", 0, 0, 0], ["Ti", "4b", 0.5, 0.5, 0.5], ["F", "24e", 0.2591, 0, 0]], "relaxed_in": "r²SCAN", "starting_structure": "a calculated one from the Open Quantum Materials Database"}, "values": {"electronic_permittivity": 2.23, "refractive_index": 1.49, "principal_refractive_indices": [1.492, 1.492, 1.492], "birefringence": 0.0, "reflectance_below_the_gap": 0.039, "electronic_polarisability_Å3_per_formula_unit": 8.08, "electronic_permittivity_tensor": [[2.23, 0, 0], [0, 2.23, 0], [0, 0, 2.23]], "born_charges_e": [{"site": "Zn", "mean": 2.75}, {"site": "Ti", "mean": 4.72}, {"site": "F", "mean": -1.25, "tensor": [[-2.51, 0, 0], [0, -0.61, 0], [0, 0, -0.61]]}]}, "ground_state": {"method": "r²SCAN", "program": "dft", "energy_above_hull_meV_per_atom": 8, "magnetic_order": "none"}, "notes_on_the_results": {"notes": ["The structure's stability wasn't tested in HSE06. In r²SCAN a vibration at Γ is imaginary, at 44i cm⁻¹.", "The remaining notes are on the crystal's structure and ground state.", "The crystal lies 8 meV per atom above another structure of this formula, one from the Materials Project in space group R-3."]}, "run_times": {"this_property": ["HSE06 single point (8 atoms, 3×3×3 k-mesh): 7 s on 16 vCPUs (Intel Xeon).", "HSE06 DFPT permittivity and Born charges with their ground state (8 atoms, 3×3×3 k-mesh, further k-points of its own for the field's response): 17 s on 16 vCPUs (Intel Xeon).", "Together these used 6.4 vCPU-minutes."]}}